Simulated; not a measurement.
{"formula": "Ba6Bi2AsN", "space_group": "P2_1/c", "property": "effective masses", "method": {"name": "r²SCAN+rVV10 without spin–orbit coupling or phonons, as the bare bands' conductivity masses, averaged over each edge's carriers at 300 K", "program": "The DFT code and BoltzTraP2 26.3.1", "known_error": "In our tests against HSE06 with spin–orbit coupling, r²SCAN's mean masses were 8% off for the electrons of 12 semiconductors and 13% off for the holes of nine, which were mostly too light."}, "notes": ["A carrier's mass is the harmonic mean over directions.", "The distance to the next band is the least at one k-point, among the states within 0.1 eV of the edge.", "A density-of-states mass gives the effective density of states at 300 K, and can lie under the conductivity mass where a band isn't parabolic.", "Spin–orbit coupling on its heavy atoms can change the masses markedly."], "caution": "The crystal's structure or ground state is in some doubt; see the notes after the results.", "structure": {"cell": {"a": 8.05, "b": 8.342, "c": 14.088, "beta": 124.58}, "sites": [["Ba", "4e", 0.188, 0.024, 0.2671], ["Ba", "4e", 0.2586, 0.6859, 0.0412], ["Ba", "4e", 0.3601, 0.2175, 0.0433], ["Bi", "4e", 0.2657, 0.0538, 0.7505], ["As", "2a", 0, 0, 0], ["N", "2d", 0.5, 0, 0.5]], "relaxed_in": "r²SCAN+rVV10", "starting_structure": "a calculated one from the Alexandria database"}, "values": {"electron_mass_mₑ": 0.34, "electron_masses_by_direction_mₑ": {"along b": 0.21, "at 17° from a": 0.43, "at 17° from the normal to the ab plane": 0.52}, "electron_density_of_states_mass_mₑ": 0.29, "effective_density_of_conduction_states_at_300_K_per_cm3": 3.8e+18, "conduction_bottom_at": "Γ", "distance_to_the_next_conduction_band_eV": 0.03, "hole_mass_mₑ": 0.98, "hole_masses_by_direction_mₑ": {"normal to the ab plane": 0.73, "along b": 1.1, "along a": 1.3}, "hole_density_of_states_mass_mₑ": 1.6, "effective_density_of_valence_states_at_300_K_per_cm3": 5.1e+19, "valence_top_at": "Γ", "distance_to_the_next_valence_band_eV": 0.0}, "ground_state": {"method": "r²SCAN+rVV10", "program": "dft", "energy_above_hull_meV_per_atom": 80, "magnetic_order": "none"}, "notes_on_the_results": {"notes": ["The remaining notes are on the crystal's structure and ground state.", "Spin–orbit coupling narrows the gap in r²SCAN+rVV10 little, if at all. In our tests on such compounds of Pb, Bi or Po, that gap was typically 20 to 30% narrower than HSE06's, which may itself be too wide."]}, "run_times": {"this_property": ["r²SCAN+rVV10 single point with band energies, 6 runs (20 atoms, 36 k-points): from 20 s (bands at 25 k-points) to 79 s (bands at 320 k-points) on 16 vCPUs (AMD EPYC), summing to 5.9 min.", "BoltzTraP2, band interpolation and Boltzmann transport (20 atoms, 10 bands, 702 irreducible k-points): 11 s on 4 vCPUs (AMD EPYC).", "Together these used 95 vCPU-minutes."]}}